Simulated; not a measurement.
{"formula": "Rb4CuF7", "space_group": "C2/m", "property": "relaxed structure and formation energy", "method": {"name": "r²SCAN", "program": "dft", "known_error": "On oxides and halides in our tests, it missed measured formation enthalpies by 0.07 eV per atom and volumes by 1% on average. Its competing phases and elements may have used any of our builds. Put on one zero, their energies agreed within 0.13 meV per atom in nine of ten, but about one magnetic run in fifty ended in another state."}, "notes": ["The hull is built from a list of measured and predicted phases of these elements, in the same method. Most of those were relaxed by a learned potential and then loosely by DFT, which in a few left the potential's cell as it was.", "In our tests the cohesive energies of 22 transition metals missed by 0.4 eV per atom on average, and a compound carries its elements' errors in proportion.", "A label such as Rb1 counts that element's sites, in the structure's order.", "The formation energy is relative to bcc Rb, fcc Cu and F₂ molecules.", "Our list of phases has no other structure of this formula, so none was compared.", "Its gap is called direct or indirect in the zone of the magnetic cell, which is twice as large as the crystal's primitive cell and folds its bands.", "r²SCAN can choose the wrong magnetic order, or give one to a crystal that really has none."], "caution": "Some of these results are doubtful; see the notes after them.", "values": {"formation_energy_eV_per_atom": -2.54, "energy_above_hull_meV_per_atom": 62, "cohesive_energy_eV_per_atom": 3.63, "band_gap_eV": 0.57, "gap_is_direct": false, "least_direct_gap_eV": 0.58, "density_g_per_cm3": 3.82, "volume_Å3_per_atom": 19.53, "magnetic_order": "antiferromagnetic", "kind_of_order_is_decided_in_this_method": true, "net_moment_μB_per_formula_unit": 0.0, "dimensions_of_bonding": 3, "is_polar": false, "nearest_neighbours_Å": {"Cu–F": 1.86, "Rb–F": 2.69}, "neighbours": {"Rb1": "8 F at 2.69 to 3.06 Å", "Rb2": "7 F at 2.70 to 3.05 Å", "Cu": "6 F (2 at 1.86, 2 at 1.88 and 2 at 2.00 Å) [CuF₆ octahedron]", "F1": "2 Cu at 2.00 Å (180° apart) and 4 Rb (2 at 3.00 and 2 at 3.01 Å)", "F2 and F3": "1 Cu at 1.86 to 1.88 Å and 4 Rb at 2.80 to 3.06 Å", "F4": "5 Rb at 2.69 to 2.93 Å"}, "shortest_distances_of_other_pairs_Å": {"Rb–Cu": 3.6, "Rb–Rb": 3.67}, "lowest_mixture_of_other_formulas": [{"formula": "Rb3CuF6", "space_group": "I4/m", "share_of_atoms": 0.833, "formation_energy_eV_per_atom": -2.548, "structure_is_from": "Alexandria"}, {"formula": "RbF", "space_group": "Fm-3m", "share_of_atoms": 0.167, "formation_energy_eV_per_atom": -2.87, "structure_is_from": "the Materials Project"}], "energy_above_that_mixture_meV_per_atom": 62}, "structure": {"cell": {"a": 14.638, "b": 4.005, "c": 9.47, "beta": 122.41}, "sites": [["Rb", "4i", 0.2808, 0, 0.6831], ["Rb", "4i", 0.4363, 0, 0.2536], ["Cu", "2a", 0, 0, 0], ["F", "2b", 0, 0.5, 0], ["F", "4i", 0.0615, 0, 0.23], ["F", "4i", 0.1379, 0, 0.03], ["F", "4i", 0.3634, 0, 0.4617]], "relaxed_in": "r²SCAN", "before_relaxation": {"source": "a calculated one from the Alexandria database", "space_group": "C2/m", "cell": {"a": 14.769, "b": 4.29, "c": 9.32, "beta": 121.72}, "sites": [["Rb", "4i", 0.2787, 0, 0.6872], ["Rb", "4i", 0.4438, 0, 0.2567], ["Cu", "2a", 0, 0, 0], ["F", "2b", 0, 0.5, 0], ["F", "4i", 0.067, 0, 0.234], ["F", "4i", 0.1325, 0, 0.0155], ["F", "4i", 0.3573, 0, 0.4534]]}}, "notes_on_the_results": {"notes": ["DFT reaches this structure both by itself and after a learned potential has taken the relaxation's first steps. No distortion of lower symmetry was looked for, except any that an order of spins or orbitals brings, so the crystal may be unstable against one.", "Through its 6 F, Cu shares corners with 2 Cu (Cu–F–Cu 180°). That count leaves out Rb.", "Without a U, the gap in r²SCAN of a compound with moments on an open d shell can be several times too narrow."]}, "run_times": {"relaxation_and_ground_state": ["The learned potential PET-MAD, first guess at the structure, which DFT may not use (12 atoms): 15 s on 4 vCPUs (AMD EPYC).", "r²SCAN single point, 5 runs (12 atoms): from 10 s (108 k-points, light settings) to 22 s (48 k-points, spin-polarised) on 4 vCPUs (AMD EPYC), summing to 78 s.", "r²SCAN single point, 15 runs (spin-polarised): from 7 s (12 atoms, 108 k-points, light settings) to 38 s (12 atoms, 432 k-points) on 16 vCPUs, summing to 3.5 min.", "r²SCAN relaxation, 6 runs (spin-polarised): from 9 s (12 atoms, 81 k-points, 2 steps) to 39 s (12 atoms, 200 k-points, 11 steps) on 16 vCPUs (AMD EPYC), summing to 2.2 min.", "r²SCAN single point with band energies, 3 runs (24 atoms, 96 k-points, spin-polarised): from 18 s (bands at 15 k-points) to 47 s (bands at 196 k-points) on 16 vCPUs (AMD EPYC), summing to 95 s.", "Together these used 2.0 vCPU-hours."]}}